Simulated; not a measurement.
{"formula": "UCoSi2", "space_group": "Cmcm", "property": "magnetic ground state among collinear orders", "method": {"name": "r²SCAN", "program": "dft", "known_error": "On compounds of Ce, Yb and the actinides in our tests, it told rightly whether a magnet has a net moment or is an antiferromagnet in 29 of 41, and gave moments to 30 of 43 that have no magnetic order. Its competing phases and elements may have used any of our builds. Put on one zero, their energies agreed within 0.13 meV per atom in nine of ten, but about one magnetic run in fifty ended in another state."}, "notes": ["The moments are spins alone, and a site's is that within a sphere whose radius is about 0.4 of its atom's shortest bond.", "The values with spin–orbit coupling rest on a further run, with no atom moved and the spins started along c. All the others leave it out. A small change in an actinide's spin doesn't show that the coupling matters little.", "A partly filled 5f shell has several states in r²SCAN, and a calculation can end in one that is up to 0.1 eV per atom above the lowest, with another gap and another ranking of the magnetic orders. In our tests, r²SCAN's volumes for metals with moments on uranium ran from 4% too small to 7% too large.", "The moments on uranium are the spins alone, without the orbital moment, which opposes the spin and is usually as large or larger. The real moments on uranium, and their order, may be quite different, and in many such metals they vanish.", "The fillings of the 5f orbitals in these states weren't compared, so some of the difference between them may not be a coupling of the spins.", "Plain r²SCAN's moments in the antiferromagnetic metals that we tested were about right where the measured ones are large, but 1 to 2 μB too high where those are about 2 μB or less. Plain r²SCAN also gives moments, small or large, to many metals that have no magnetic order.", "DFT can miss strong correlation in the 5f bands of uranium, so the real states at the Fermi level may be quite different."], "caution": "Some of these results are doubtful; see the notes after them.", "structure": {"cell": {"a": 3.995, "b": 16.349, "c": 3.931}, "sites": [["U", "4c", 0, 0.1066, 0.25], ["Co", "4c", 0, 0.3218, 0.25], ["Si", "4c", 0, 0.4581, 0.25], ["Si", "4c", 0, 0.7505, 0.25]], "relaxed_in": "r²SCAN", "starting_structure": "a calculated one from the Alexandria database"}, "values": {"magnetic_order": "antiferromagnetic", "kind_of_order_is_decided_in_this_method": true, "net_moment_μB_per_formula_unit": 0.0, "site_moments_μB": {"U": [2.08, -2.08], "Co": [0.11, -0.11]}, "with_spin_orbit": {"sizes_of_spin_moments_μB": {"U": 1.87}}, "without_it_on_the_same_k_points": {"sizes_of_spin_moments_μB": {"U": 2.08}}, "list_of_orders": [{"order": "the ground state's order (spins opposed in none of the U–U pairs at 3.93 Å, all at 4.00 Å and half at 5.46 Å)", "energy_meV_per_magnetic_atom": -74}, {"order": "spins opposed in all of the U–U pairs at 3.93 Å, 1/4 at 4.00 Å and half at 5.46 Å", "energy_meV_per_magnetic_atom": -26}, {"order": "spins opposed in none of the U–U pairs at 3.93 Å, half at 4.00 Å and half at 5.46 Å", "energy_meV_per_magnetic_atom": -7.8}, {"order": "spins opposed in all of the U–U pairs at 3.93 Å, 3/4 at 4.00 Å and half at 5.46 Å", "energy_meV_per_magnetic_atom": -2.1}, {"order": "parallel spins", "energy_meV_per_magnetic_atom": 0}]}, "ground_state": {"method": "r²SCAN", "program": "dft", "energy_above_hull_meV_per_atom": 0}, "notes_on_the_results": {"notes": ["By their coarse meshes of k-points, the list's energies can be several meV off.", "Spins are parallel out to 3.93 Å, and opposed in all of the U–U pairs at 4.00 Å and in half at 5.46 Å. The spins form alternating (112) layers, 1.8 Å apart.", "This is the lowest state found from nine collinear starts. The list's distances and energies, per U, are from rougher runs with fewer k-points, on the structure relaxed from parallel spins. With the two compared states relaxed and with the full k-points, this state lies 76 meV per U below parallel spins. The list leaves out further states, from +10.2 up."]}}